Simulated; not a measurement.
{"formula": "NiCo2Mn3(PO4)6", "space_group": "P1", "property": "Bader charges", "method": {"name": "r²SCAN+U (U = 2.4 eV on Ni, 2.3 eV on Co and 1.7 eV on Mn), with Bader's analysis of the density", "program": "our DFT code", "known_error": "In our tests on over 100 crystals, our DFT code's and VASP's mean charges of an element differed by 0.01 e in the median, and by about 0.3 e at most, in perchlorates, where our DFT code's match a calculation with all the electrons."}, "notes": ["Sites are numbered by element in the order of the structure's list, and are given only where an element's atoms differ by 0.05 e or more.", "A Bader charge is not an oxidation state: in a salt it's usually smaller, and in an alloy it also counts how the atoms share the space.", "Our own script averages the atoms' charges, and gives any maximum of the density on a bond between two like atoms of a non-metal or metalloid to those atoms.", "The remaining notes are on the crystal's structure and ground state.", "In our tests on oxides, the gap in r²SCAN with a U missed measured ones by 0.5 eV on average, and was about as often too wide as too narrow.", "r²SCAN+U can choose the wrong magnetic order, or give one to a crystal that really has none.", "With a U, an order of the d orbitals can distort a crystal far more than it really does."], "caution": "The crystal's structure or ground state is in some doubt; see the notes after the results.", "structure": {"cell": {"a": 8.328, "b": 8.332, "c": 8.332, "alpha": 60.5, "beta": 60.6, "gamma": 60.58}, "sites": [["Ni", "1a", 0, 0, 0], ["Co", "1a", 0.1379, 0.1398, 0.1355], ["Co", "1a", 0.6371, 0.6392, 0.6367], ["Mn", "1a", 0.2806, 0.2815, 0.2794], ["Mn", "1a", 0.4971, 0.4972, 0.4962], ["Mn", "1a", 0.7818, 0.7815, 0.7805], ["P", "1a", 0.1012, 0.6757, 0.3934], ["P", "1a", 0.1819, 0.5994, 0.8909], ["P", "1a", 0.3941, 0.1016, 0.6756], ["P", "1a", 0.598, 0.8924, 0.18], ["P", "1a", 0.6764, 0.3942, 0.101], ["P", "1a", 0.8922, 0.1817, 0.5971], ["O", "1a", 0.0143, 0.634, 0.835], ["O", "1a", 0.0626, 0.1892, 0.3971], ["O", "1a", 0.1019, 0.8696, 0.2319], ["O", "1a", 0.1309, 0.5149, 0.3318], ["O", "1a", 0.1654, 0.7581, 0.9371], ["O", "1a", 0.1889, 0.3999, 0.0617], ["O", "1a", 0.2326, 0.1011, 0.8699], ["O", "1a", 0.2504, 0.6146, 0.4846], ["O", "1a", 0.3325, 0.133, 0.5139], ["O", "1a", 0.3878, 0.5585, 0.73], ["O", "1a", 0.3989, 0.064, 0.186], ["O", "1a", 0.4845, 0.2503, 0.6175], ["O", "1a", 0.5148, 0.3334, 0.131], ["O", "1a", 0.5555, 0.7321, 0.3859], ["O", "1a", 0.5571, 0.8958, 0.6955], ["O", "1a", 0.6174, 0.4839, 0.2504], ["O", "1a", 0.6331, 0.8369, 0.0121], ["O", "1a", 0.6974, 0.5573, 0.8957], ["O", "1a", 0.7317, 0.3882, 0.5562], ["O", "1a", 0.7569, 0.9381, 0.1641], ["O", "1a", 0.8362, 0.0142, 0.6314], ["O", "1a", 0.87, 0.2316, 0.1022], ["O", "1a", 0.8959, 0.6953, 0.557], ["O", "1a", 0.9392, 0.1638, 0.756]], "relaxed_in": "r²SCAN+U (U = 2.4 eV on Ni, 2.3 eV on Co and 1.7 eV on Mn)", "starting_structure": "a calculated one from the Alexandria database"}, "values": {"mean_charges_e": {"Ni": 1.47, "Co": 1.52, "Mn": 2.14, "P": 3.9, "O": -1.43}, "charges_of_unlike_sites_e": {"O1": -1.4, "O2": -1.4, "O3": -1.5, "O4": -1.41, "O5": -1.51, "O6": -1.4, "O7": -1.5, "O8": -1.42, "O9": -1.41, "O10": -1.41, "O11": -1.4, "O12": -1.42, "O13": -1.41, "O14": -1.41, "O15": -1.4, "O16": -1.42, "O17": -1.4, "O18": -1.4, "O19": -1.4, "O20": -1.51, "O21": -1.4, "O22": -1.5, "O23": -1.39, "O24": -1.51}, "mean_basin_volumes_Å3": {"Ni": 8.3, "Co": 10.5, "Mn": 6.6, "P": 2.8, "O": 14.4}}, "ground_state": {"method": "r²SCAN+U", "program": "our DFT code", "energy_above_hull_meV_per_atom": 38, "magnetic_order": "ferrimagnetic", "kind_of_order_is_decided_in_this_method": false}, "notes_on_the_results": {"notes": ["The remaining notes are on the crystal's structure and ground state.", "The crystal's structure is within 0.1 Å of space group R3.", "The crystal's relaxation began in space group R3 with 36 atoms in the primitive cell, and didn't keep that symmetry.", "The magnetic order is undecided, since the lowest states are too close to rank with confidence.", "The gap depends on the order: in r²SCAN+U and on the same k-points, another state, with opposed spins and no net moment, has a gap that is 0.31 eV wider."]}, "run_times": {"this_property": ["Our DFT code, r²SCAN+U single point with Bader charges (36 atoms, 120 k-points, spin-polarised): 3.7 min on 16 vCPUs (AMD EPYC)."]}}